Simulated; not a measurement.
{"formula": "NH4MnAs3S6", "space_group": "R3", "property": "band gap and magnetic moments under pressure", "method": {"name": "r²SCAN, from cells of slightly less and more volume with the shape and atoms relaxed, at 0 K", "program": "dft", "known_error": "In our tests of r²SCAN on nine mostly stiff crystals without moments, the gap's dE/d ln V was on average 1.0 eV from the measured one and its dE/dP 7 meV per GPa, though a soft crystal's error per GPa can be many times that, and those tests say nothing of a magnet's slopes."}, "notes": ["The remaining notes are on the crystal's structure and ground state.", "r²SCAN can choose the wrong magnetic order, or give one to a crystal that really has none."], "caution": "The crystal's structure or ground state is in some doubt; see the notes after the results.", "values": {"gap_slope_with_pressure_meV_per_GPa": -145, "gap_slope_with_log_volume_eV": 2.86, "least_direct_gap_slope_with_log_volume_eV": 3.05, "log_moment_slope_with_log_volume": 0.05, "hydrostatic_bulk_modulus_GPa": 19.8}, "structure": {"cell": {"a": 9.262, "c": 11.117}, "sites": [["N", "3a", 0, 0, 0], ["H", "3a", 0, 0, 0.0922], ["H", "9b", 0.0488, 0.1214, 0.9707], ["Mn", "3a", 0, 0, 0.3807], ["As", "9b", 0.15, 0.4415, 0.3285], ["S", "9b", 0.0454, 0.8108, 0.5488], ["S", "9b", 0.1305, 0.4156, 0.9282]], "relaxed_in": "r²SCAN", "starting_structure": "a measured one from the Crystallography Open Database"}, "ground_state": {"method": "r²SCAN", "program": "dft", "energy_above_hull_meV_per_atom": 0, "band_gap_eV": 2.06, "magnetic_order": "antiferromagnetic"}, "notes_on_the_results": {"notes": ["With 2% less and more volume (steps of 0.02 in ln V), and the shape and atoms relaxed, in the same magnetic order, the pressure changes by +0.42 and −0.37 GPa, which is a bulk modulus of 19.8 GPa. Each 1% of volume changes a by 0.19% and c by 0.62%.", "The r²SCAN gap changes by −58 meV when squeezed and by +56 meV when stretched, so dE/d ln V is 2.86 eV and dE/dP is −144.6 meV per GPa.", "The least direct gap changes by −65 meV when squeezed and by +57 meV when stretched, so its dE/d ln V is 3.05 eV and its dE/dP is −154.1 meV per GPa.", "The integral of the spin density's size, which is 0.33 μB per atom, changes by −0.11% when squeezed and by +0.10% when stretched, so d ln m/d ln V is 0.05.", "The remaining notes are on the crystal's structure and ground state.", "Without a U, the gap in r²SCAN of a compound with moments on an open d shell can be several times too narrow."]}, "run_times": {"this_property": ["r²SCAN relaxation in a fixed cell, 9 runs (30 atoms, 64 k-points, spin-polarised): from 48 s (1 step) to 2.9 min (6 steps) on 16 vCPUs (AMD EPYC), summing to 19 min.", "r²SCAN single point with band energies, 3 runs (30 atoms, 64 k-points, bands at 37 k-points, spin-polarised): 57 to 61 s each on 16 vCPUs (AMD EPYC), summing to 2.9 min.", "Together these used 5.7 vCPU-hours."]}}